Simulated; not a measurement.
{"formula": "NaCeP2Se6", "space_group": "P2_1/c", "property": "a calculation that gave no result", "of": "relaxed structure and ground state", "method": {"name": "vdW-DF2", "program": "VASP 6.6.1", "in_general": "The crystal is relaxed with density functional theory in VASP, a plane-wave PAW code, using vdW-DF2, a nonlocal van der Waals functional, with spin. DFT starts from a learned potential's guess (PET-MAD or PET-OMat) where that lies near the starting structure, and from the starting structure too where the guess goes far. A few collinear magnetic orders are tried wherever a moment survives, and the relaxation keeps the starting symmetry unless such an order lowers it. All this is at 0 K, for perfectly ordered crystals, without zero-point energy, spin–orbit coupling or a Hubbard U. VASP gives the energies, forces and stresses, and our own optimiser moves the atoms and the cell, with the stress corrected for the finite cutoff."}, "notes": ["Its times may leave out other runs that it had begun."], "structure": {"relaxed_in": null, "starting_structure": "a measured one from the Crystallography Open Database", "before_relaxation": {"space_group": "P2_1/c", "cell": {"a": 12.142, "b": 7.698, "c": 11.74, "beta": 111.55}, "sites": [["Na", "4e", 0.1402, 0.1071, 0.3767], ["Ce", "4e", 0.3431, 0.6059, 0.5885], ["P", "4e", 0.1934, 0.6123, 0.249], ["P", "4e", 0.3186, 0.0991, 0.7478], ["Se", "4e", 0.0863, 0.5017, 0.3432], ["Se", "4e", 0.1132, 0.7015, 0.0594], ["Se", "4e", 0.2031, 0.2074, 0.1269], ["Se", "4e", 0.3101, 0.6794, 0.8541], ["Se", "4e", 0.4062, 0.1951, 0.9365], ["Se", "4e", 0.4485, 0.5257, 0.182]]}}, "notes_on_the_results": {"notes": ["The electrons settled in another state when the bands were calculated."]}, "run_times": {"this_calculation": ["The learned potential PET-MAD, first guess at the structure, which DFT may not use (40 atoms): 13 s on 4 vCPUs (Intel Xeon).", "VASP, vdW-DF2 single point, 13 runs: from 4.4 min (40 atoms, 12 k-points, light settings) to 8.1 h (80 atoms, 12 k-points, spin-polarised) on 32 vCPUs, summing to 25 h.", "The learned potential PET-OMat, finite-difference Hessian to precondition DFT's relaxation (40 atoms): 17 s on 4 vCPUs (AMD EPYC).", "VASP, vdW-DF2 relaxation (40 atoms, 12 k-points, spin-polarised, 5 steps): 79 min on 32 vCPUs (Intel Xeon).", "VASP, vdW-DF2 single point, unfinished (80 atoms, 24 k-points, spin-polarised): 10 h on 32 vCPUs (Intel Xeon).", "VASP, vdW-DF2 single point with band energies, 3 runs (40 atoms, 12 k-points, bands at 98 k-points, spin-polarised): 97 min to 1.9 h each on 32 vCPUs (Intel Xeon), summing to 5.3 h.", "Together these used 1333 vCPU-hours."]}}